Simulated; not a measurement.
{"formula": "K3AgCo2Cl8", "space_group": "P-3m1", "property": "orbital make-up of the electronic states", "method": {"name": "r²SCAN+U+rVV10 (U = 2.3 eV on Co), with Löwdin's projections of the states", "program": "our DFT code", "known_error": "In our tests on eleven compounds of Cr to Ni, VASP's U, which acts on other orbitals than our DFT code's, gave the d states 1 to 9 points more of the valence edge, in one made the lowest empty state another band's, and moved the d states' centre up by up to 0.4 eV and the anion's p down by up to 0.6 in the five where those were compared, while another choice of orbitals often changes a share by 10 to 60% of itself."}, "notes": ["Our DFT code projects the states on free atoms' orbitals, made orthogonal by Löwdin's method, and our own script averages over energy, so counts and shares are approximate.", "A shell's centre is the mean energy of the middle 80% of its filled states, over all its element's atoms, and its marks are the means around their 10% and 90% points. Its count includes its share of the bonds, so a formally empty shell has one too.", "Energies are from the valence-band top, and states are counted down to −12 eV, or −17 for K 3p and Cl 3p. A shell may have gaps between its marks, so its centre is a mean and needn't be a level. Weight in a distant band can pull a mark far out, and the centre too.", "The U lowers the filled states of the shell that it acts on and raises the empty ones, so these figures depend on its size.", "The shares of the highest filled and the lowest empty state are means over any states that are degenerate with them. Those within 0.3 eV can differ, since a flatter band nearby can outweigh that state.", "The rest of the states lies in shells that aren't named, such as most elements' outer s, or in no orbital, as between the atoms. Most metals' empty p shells aren't projected on, so their neighbours' counts and shares take in part of that weight.", "The remaining notes are on the crystal's structure and ground state.", "In our tests on five chlorides and bromides, the gap in r²SCAN with a U was up to 1.5 eV too narrow.", "r²SCAN+U+rVV10 can choose the wrong magnetic order, or give one to a crystal that really has none."], "caution": "The crystal's structure or ground state is in some doubt; see the notes after the results.", "values": {"filled_shells": {"K 3p": {"electrons_per_atom": 6.0, "centre_eV": -12.67, "lower_mark_eV": -12.7, "upper_mark_eV": -12.6}, "Ag 4d": {"electrons_per_atom": 9.9, "centre_eV": -1.87, "lower_mark_eV": -3.7, "upper_mark_eV": -0.5}, "Co 3d": {"electrons_per_atom": 7.2, "centre_eV": -3.24, "lower_mark_eV": -5.2, "upper_mark_eV": -0.7}, "Cl 3p": {"electrons_per_atom": 5.7, "centre_eV": -2.36, "lower_mark_eV": -4.3, "upper_mark_eV": -1.0}}, "shares_within_0.3_eV_of_the_valence_band_top_percent": {"Cl 3p": 50, "Ag 4d": 40, "Co 3d": 7, "the rest": 3}, "shares_within_0.3_eV_of_the_conduction_band_bottom_percent": {"Co 3d": 81, "Cl 3p": 9, "the rest": 10}, "shares_of_the_highest_filled_state_percent": {"Cl 3p": 54, "Ag 4d": 37, "Co 3d": 7, "the rest": 2}, "shares_of_the_lowest_empty_state_percent": {"Co 3d": 74, "Cl 3p": 7, "the rest": 18}}, "structure": {"cell": {"a": 7.08, "c": 8.81}, "sites": [["K", "1a", 0, 0, 0], ["K", "2d", "1/3", "2/3", 0.393], ["Ag", "1b", 0, 0, 0.5], ["Co", "2d", "1/3", "2/3", 0.8071], ["Cl", "2d", "1/3", "2/3", 0.0584], ["Cl", "6i", 0.1661, 0.8339, 0.6953]], "relaxed_in": "r²SCAN+U+rVV10 (U = 2.3 eV on Co)", "starting_structure": "a calculated one from the Alexandria database"}, "ground_state": {"method": "r²SCAN+U+rVV10", "program": "our DFT code", "energy_above_hull_meV_per_atom": 59, "magnetic_order": "antiferromagnetic"}, "notes_on_the_results": {"notes": ["The highest energy at which K 3p holds most of the states is −12.57 eV, and the next band begins 7.15 eV above that.", "The remaining notes are on the crystal's structure and ground state.", "The electrons with a U may settle in several states, and this is the lowest that a search found in this cell."]}, "run_times": {"this_property": ["Our DFT code, r²SCAN+U+rVV10 single point with density of states (28 atoms, 36 k-points, 280-point k-mesh for the density of states, spin-polarised): 6.7 min on 16 vCPUs (Intel Xeon)."]}}